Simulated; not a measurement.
{"formula": "HfCoRhSn", "space_group": "F-43m", "property": "plasma frequency and Fermi velocity", "method": {"name": "r²SCAN", "program": "The DFT code and BoltzTraP2 26.3.1", "known_error": "In our tests on 28 metals, its plasma frequencies missed the measured ones by 13% in the median and were mostly too high, most of all in the magnets Fe and FeSn, at 1.7 and 2.6 times the measured."}, "notes": ["BoltzTraP2 interpolated the bands from 120 irreducible k-points. The sums over the Fermi surface are at 300 K, without spin–orbit coupling. The plasma frequency is Drude's, unscreened. All electrons are taken to have one mean free path λ, which isn't calculated. Correlations that make electrons heavier are left out.", "These are the figures of the magnetic order that is given, and can change much with that order.", "The remaining notes are on the crystal's structure and ground state.", "r²SCAN puts the magnetic metals Cr, Fe and Co too low in energy beside many of their compounds, so one that has been made can seem unstable, most of all where that element is among its competing phases.", "r²SCAN can give a metal moments that are too large, or that the real one lacks, and can choose the wrong order."], "structure": {"cell": {"a": 6.374}, "sites": [["Hf", "4a", 0, 0, 0], ["Co", "4c", 0.25, 0.25, 0.25], ["Rh", "4d", 0.75, 0.75, 0.75], ["Sn", "4b", 0.5, 0.5, 0.5]], "relaxed_in": "r²SCAN", "starting_structure": "a calculated one from the Alexandria database"}, "values": {"plasma_frequency_eV": 2.23, "rms_fermi_velocity_1e5_m_per_s": 4.52, "resistivity_times_mean_free_path_1e-16_ohm_m2": 45.0, "spin_polarisation_of_current_percent": 100}, "ground_state": {"method": "r²SCAN", "program": "dft", "energy_above_hull_meV_per_atom": 4, "magnetic_order": "ferromagnetic"}, "notes_on_the_results": {"notes": ["The mean plasma frequency is 2.23 eV for the majority spin and 0.01 eV for the minority spin, which add in squares. In these sums the two spins have 0.15 and 0.00 states per eV and atom. With one relaxation time, the current's spin polarisation is 100%, in favour of the majority spin."]}, "run_times": {"this_property": ["r²SCAN single point with band energies, 2 runs (4 atoms, 16×16×16 k-mesh, spin-polarised): 30 s (bands at 47 k-points) and 37 s (bands at 120 k-points) on 4 vCPUs (AMD EPYC).", "r²SCAN single point with band energies (4 atoms, 16×16×16 k-mesh, bands at 320 k-points, spin-polarised): 25 s on 16 vCPUs (AMD EPYC).", "BoltzTraP2, band interpolation and Boltzmann transport, 2 runs (4 atoms, 4 bands): 9 s (120 irreducible k-points) and 10 s (47 irreducible k-points) on 4 vCPUs (AMD EPYC).", "Together these used 12 vCPU-minutes."]}}